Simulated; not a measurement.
{"formula": "InP", "space_group": "F-43m", "property": "the elastic constants, and the bulk, shear and Young's moduli", "method": {"name": "small strains, starting from the crystal as relaxed in MS2", "program": "VASP 6.6.1", "run_in": "MS2", "as_run": ["VASP strained the relaxed crystal, in MS2."], "in_general": "The cell is strained slightly along each independent direction, its atoms are relaxed, and the elastic constants are read from the stresses, in the ground state's own method and magnetic order. The moduli are Hill's means for a dense polycrystal at 0 K. They say how a perfect crystal gives at first, and nothing of when it yields or breaks. Our DFT code, VASP or ABINIT gives the forces and stresses, and our own scripts fit the constants to them. Outside our DFT code they also relax the atoms, and they correct VASP's stress for its cutoff."}, "notes": ["VASP strained the relaxed crystal, in MS2."], "structure": {"cell": {"a": 5.905}, "sites": [["In", "4a", 0, 0, 0], ["P", "4c", 0.25, 0.25, 0.25]], "relaxed_in": "MS2", "starting_structure": "a measured one from the Crystallography Open Database"}, "values": {"bulk_modulus_in_GPa": 68, "shear_modulus_in_GPa": 33, "Young's_modulus_in_GPa": 84}, "notes_on_the_results": {"notes": ["Elastic constants in GPa (atoms relaxed under strains of about 1%): C₁₁ = 96.1, C₁₂ = 53.3, C₄₄ = 43.1.", "A polycrystal, by Hill's mean: bulk modulus 67.6 GPa, shear modulus 32.5 GPa, Young's modulus 84.1 GPa, Poisson's ratio 0.29."]}, "run_times": {"this_calculation": ["The learned potential PET-OMat, finite-difference Hessian to precondition DFT's relaxation, 2 runs (2 atoms): 8 to 10 s each on 4 vCPUs (AMD EPYC).", "VASP, MS2 relaxation in a fixed cell for the elastic constants, 2 runs (2 atoms, 1,024 k-points, 3 steps): 67 to 97 s each on 16 vCPUs (AMD EPYC).", "Together these used 45 vCPU-minutes."]}}